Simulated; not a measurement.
{"material": "amorphous B₀.₆Al₀.₄O₁.₅ on InP", "family": "amorphous insulators on silicon, germanium and other cubic channels", "design": {"channel": "InP", "host": "B", "guest": "Al", "share": 0.4, "nitrogen": 0}, "what": "one periodic stack of amorphous B₀.₆Al₀.₄O₁.₅ and InP(001), with two interfaces", "formula": "Al28In48B42O117P40", "method": "A stack is periodic, with two abrupt interfaces on InP(001), and has no native oxide, interlayer, hydrogen or fixed charge. Both of the channel's faces end in In. The insulator has just enough extra anions to take the electrons of the faces' cut bonds. The insulator was melted and quenched between the faces by the learned potential PET-MAD, with every mass set to 25 u, under restraints that keep the channel whole, its back bonds free of anions, the anions apart and the film unpolarised. Then r²SCAN relaxed it for up to about eight steps at one k-point, with the channel's inner planes held, and lined up the two sides by the potentials at their atoms. The insulator's edges are medians over 6 cells of the glass alone, which PET-MAD quenched and r²SCAN relaxed. They are from PBE0 with 1/ε∞ of exact exchange, in one snapshot of PET-MAD's zero-point and 300 K vibrations. The channel's edges are HSE06's at r²SCAN's lattice, with the valence edge raised as spin–orbit coupling raises r²SCAN's. The code is our DFT code, but for the channel's lattice and spin–orbit shift and the glass's ε∞, which are VASP's.", "check_against_measurements": {"summary": "This method failed its check, against internal photoemission from one group on 12 channels and photoemission from seven groups on silicon. Between channels, a change in the insulator's conduction edge over the channel's valence edge was 0.68 eV off (root mean square), where 0.5 was allowed and predicting no change gives 0.70. A change of insulator was 0.69 eV off for electrons, against 0.64, and 0.87 for holes, against 0.92. Without silica, both were about twice as far off as predicting no change. Against internal photoemission, the conduction edges of insulators other than silica lay 0.5 eV too low on silicon, on average, and 0.5 eV too high on germanium. Barriers for holes were 0.7 eV too high on average, and Al₂O₃'s and HfO₂'s on silicon 0.9 to 2.3 eV too high. Nine of the alloy channels weren't compared, SiGe among them. The channel's gap, which the barrier for electrons subtracts, is unchecked, as are the density, the permittivity and the bonds.", "properties": {}}, "caveats": ["The potential feels no long-range field, and it sets where the ions near the interface end up, and so the interface's dipole. Melting eight pairs again in r²SCAN moved their mean barriers by up to 0.7 eV, and the standard errors leave that out.", "A stack has a gap if r²SCAN gives it over 0.3 eV at its one k-point. The others are averaged in, and the mean is unsound if they are the majority.", "By our own rule, a cell is partly crystallised if its cations' strongest Bragg peak is over half a perfect crystal's. Glassy ones have 0.15 to 0.4 of it, and some lie between.", "The hybrid's gaps of these glasses can miss those of real films by about 2 eV either way. Silica's is 9.9 eV against a measured 8.9 (Afanas'ev and Stesmans, 2000)."], "this_stack": {"electron_barrier_ev": 5.144, "hole_barrier_ev": 2.347, "r2scan_gap_at_one_k_point_ev": 1.562}, "mean_of_all_stacks": {"electron_barrier_ev": 4.409, "hole_barrier_ev": 3.082, "percent_with_a_gap": 100.0}, "partly_crystallised": false, "strongest_bragg_peak_of_the_cations": 0.186, "mean_atom_of_the_channel_faces": {"bonds_to_insulator_anions": 2.562, "bonds_to_insulator_cations": 0.25, "bonds_along_the_face": 0.0, "share_with_under_four_bonds": 0.062}, "largest_force_left_ev_angstrom": 0.543, "quench_ps": 13.8, "structure_from_learned_potential": {"lattice_angstrom": [[11.81, 0.0, 0.0], [0.0, 11.81, 0.0], [0.0, 0.0, 33.672]], "sites_fractional": [["In", 0.9795, 0.9876, 0.4389], ["In", 0.2178, 0.2186, 0.4387], ["In", 0.0067, 0.5004, 0.436], ["In", 0.2495, 0.7576, 0.4382], ["In", 0.5008, 0.9827, 0.4435], ["In", 0.748, 0.2746, 0.4361], ["In", 0.5184, 0.5104, 0.4428], ["In", 0.7532, 0.7325, 0.4369], ["P", 0.1269, 0.3673, 0.3939], ["P", 0.3753, 0.1194, 0.4006], ["P", 0.1221, 0.8833, 0.3955], ["P", 0.3796, 0.6247, 0.3988], ["P", 0.616, 0.3809, 0.3899], ["P", 0.8662, 0.1279, 0.3974], ["P", 0.6249, 0.8661, 0.397], ["P", 0.8837, 0.6251, 0.3913], ["In", 0.9961, 0.2462, 0.3508], ["In", 0.2512, 0.003, 0.3514], ["In", 0.0041, 0.7545, 0.3502], ["In", 0.2546, 0.501, 0.3523], ["In", 0.4953, 0.2474, 0.3512], ["In", 0.746, 0.9983, 0.3521], ["In", 0.4986, 0.7461, 0.3514], ["In", 0.7508, 0.5014, 0.3501], ["P", 0.125, 0.125, 0.3069], ["P", 0.375, 0.375, 0.3069], ["P", 0.125, 0.625, 0.3069], ["P", 0.375, 0.875, 0.3069], ["P", 0.625, 0.125, 0.3069], ["P", 0.875, 0.375, 0.3069], ["P", 0.625, 0.625, 0.3069], ["P", 0.875, 0.875, 0.3069], ["In", 0.0, 0.0, 0.263], ["In", 0.25, 0.25, 0.263], ["In", 0.0, 0.5, 0.263], ["In", 0.25, 0.75, 0.263], ["In", 0.5, 0.0, 0.263], ["In", 0.75, 0.25, 0.263], ["In", 0.5, 0.5, 0.263], ["In", 0.75, 0.75, 0.263], ["P", 0.125, 0.375, 0.2192], ["P", 0.375, 0.125, 0.2192], ["P", 0.125, 0.875, 0.2192], ["P", 0.375, 0.625, 0.2192], ["P", 0.625, 0.375, 0.2192], ["P", 0.875, 0.125, 0.2192], ["P", 0.625, 0.875, 0.2192], ["P", 0.875, 0.625, 0.2192], ["In", 0.0, 0.25, 0.1754], ["In", 0.25, 0.0, 0.1754], ["In", 0.0, 0.75, 0.1754], ["In", 0.25, 0.5, 0.1754], ["In", 0.5, 0.25, 0.1754], ["In", 0.75, 0.0, 0.1754], ["In", 0.5, 0.75, 0.1754], ["In", 0.75, 0.5, 0.1754], ["P", 0.125, 0.125, 0.1315], ["P", 0.375, 0.375, 0.1315], ["P", 0.125, 0.625, 0.1315], ["P", 0.375, 0.875, 0.1315], ["P", 0.625, 0.125, 0.1315], ["P", 0.875, 0.375, 0.1315], ["P", 0.625, 0.625, 0.1315], ["P", 0.875, 0.875, 0.1315], ["In", 0.9926, 0.0055, 0.0901], ["In", 0.2503, 0.2529, 0.0892], ["In", 0.0008, 0.5007, 0.0879], ["In", 0.2499, 0.7521, 0.087], ["In", 0.5002, 0.9992, 0.0849], ["In", 0.7495, 0.248, 0.0862], ["In", 0.5025, 0.4999, 0.0868], ["In", 0.7496, 0.7514, 0.0865], ["P", 0.1251, 0.3752, 0.0458], ["P", 0.3722, 0.1324, 0.0456], ["P", 0.1239, 0.8895, 0.0497], ["P", 0.3802, 0.6298, 0.0444], ["P", 0.6255, 0.373, 0.0425], ["P", 0.8738, 0.1218, 0.0443], ["P", 0.6237, 0.8687, 0.0415], ["P", 0.8882, 0.6345, 0.0432], ["In", 0.0323, 0.2171, 0.0028], ["In", 0.21, 0.042, 0.0041], ["In", 0.9965, 0.7855, 0.0007], ["In", 0.2587, 0.4962, 0.0057], ["In", 0.4778, 0.2645, 0.9996], ["In", 0.7489, 0.9972, 0.9993], ["In", 0.4939, 0.7535, 0.9941], ["In", 0.7535, 0.5113, 0.0049], ["O", 0.6363, 0.12, 0.9803], ["O", 0.3906, 0.5561, 0.7714], ["O", 0.6055, 0.5518, 0.6666], ["O", 0.3242, 0.9305, 0.6386], ["O", 0.9806, 0.7568, 0.8243], ["B", 0.3779, 0.6023, 0.536], ["O", 0.5207, 0.2084, 0.6289], ["O", 0.7938, 0.3501, 0.8853], ["O", 0.0978, 0.0381, 0.6394], ["O", 0.7419, 0.1159, 0.5156], ["B", 0.5068, 0.3173, 0.6375], ["O", 0.5534, 0.3541, 0.6751], ["O", 0.6775, 0.1159, 0.8019], ["Al", 0.1128, 0.7981, 0.5469], ["Al", 0.0483, 0.0734, 0.5919], ["B", 0.7046, 0.3274, 0.5494], ["B", 0.3441, 0.7976, 0.9001], ["O", 0.6667, 0.7329, 0.6441], ["B", 0.2957, 0.9123, 0.4987], ["B", 0.5847, 0.5999, 0.9458], ["O", 0.3801, 0.8864, 0.9865], ["O", 0.9696, 0.3992, 0.5885], ["Al", 0.6126, 0.8259, 0.8287], ["Al", 0.122, 0.5557, 0.9197], ["O", 0.8562, 0.4971, 0.9481], ["B", 0.4309, 0.9077, 0.6473], ["B", 0.0615, 0.1989, 0.4969], ["O", 0.5161, 0.2335, 0.942], ["B", 0.7672, 0.6763, 0.5305], ["Al", 0.9678, 0.6867, 0.8737], ["B", 0.5947, 0.1499, 0.9436], ["O", 0.9109, 0.9852, 0.7048], ["B", 0.5634, 0.4639, 0.6861], ["O", 0.3162, 0.0126, 0.5164], ["O", 0.7494, 0.2335, 0.5712], ["O", 0.9171, 0.3297, 0.9777], ["Al", 0.7572, 0.483, 0.9005], ["O", 0.214, 0.8344, 0.5077], ["Al", 0.9069, 0.2962, 0.5579], ["O", 0.4533, 0.3959, 0.6156], ["O", 0.3023, 0.1078, 0.7757], ["O", 0.4071, 0.2233, 0.731], ["B", 0.4741, 0.5699, 0.7436], ["O", 0.6166, 0.0717, 0.5679], ["B", 0.5693, 0.6803, 0.562], ["O", 0.8837, 0.8993, 0.9738], ["Al", 0.1353, 0.2463, 0.8609], ["Al", 0.1239, 0.7577, 0.7138], ["O", 0.6292, 0.2792, 0.7629], ["O", 0.6896, 0.3008, 0.8284], ["O", 0.1373, 0.8438, 0.5937], ["O", 0.8647, 0.8678, 0.4669], ["Al", 0.6627, 0.8961, 0.5489], ["Al", 0.401, 0.2757, 0.8379], ["O", 0.6111, 0.5943, 0.9864], ["O", 0.6249, 0.9569, 0.4999], ["O", 0.5538, 0.6956, 0.8401], ["B", 0.4556, 0.9345, 0.7667], ["B", 0.8793, 0.6185, 0.9303], ["B", 0.0682, 0.192, 0.7476], ["B", 0.2788, 0.0611, 0.5534], ["O", 0.0339, 0.5853, 0.7923], ["B", 0.7006, 0.1355, 0.5533], ["O", 0.9952, 0.6541, 0.9289], ["B", 0.7795, 0.2895, 0.8519], ["O", 0.6279, 0.0963, 0.909], ["O", 0.682, 0.6338, 0.552], ["Al", 0.1796, 0.9097, 0.6366], ["O", 0.5222, 0.9624, 0.6274], ["O", 0.8612, 0.4138, 0.4563], ["O", 0.1164, 0.6471, 0.4535], ["O", 0.3907, 0.3687, 0.8805], ["Al", 0.9571, 0.3119, 0.8012], ["Al", 0.8736, 0.8721, 0.836], ["O", 0.3847, 0.8952, 0.9152], ["O", 0.5248, 0.9247, 0.8008], ["B", 0.4533, 0.6745, 0.8565], ["O", 0.8988, 0.8221, 0.8865], ["O", 0.6576, 0.38, 0.4787], ["O", 0.9852, 0.8328, 0.5228], ["B", 0.6477, 0.9844, 0.9018], ["O", 0.3669, 0.5828, 0.6607], ["B", 0.6671, 0.0613, 0.49], ["O", 0.4878, 0.6315, 0.5347], ["O", 0.4231, 0.5627, 0.8647], ["Al", 0.7681, 0.4888, 0.489], ["O", 0.7006, 0.9171, 0.9291], ["Al", 0.0989, 0.4669, 0.6633], ["O", 0.7245, 0.9452, 0.6784], ["Al", 0.1173, 0.501, 0.8275], ["O", 0.364, 0.0936, 0.577], ["O", 0.874, 0.2248, 0.8369], ["B", 0.8385, 0.9502, 0.6766], ["B", 0.3903, 0.1231, 0.7489], ["O", 0.54, 0.6227, 0.6049], ["Al", 0.823, 0.8333, 0.9313], ["O", 0.5234, 0.469, 0.7273], ["O", 0.6307, 0.5232, 0.92], ["O", 0.8933, 0.441, 0.7914], ["O", 0.0629, 0.3635, 0.8365], ["B", 0.3528, 0.9407, 0.9517], ["O", 0.181, 0.6166, 0.9664], ["Al", 0.4028, 0.7662, 0.7139], ["O", 0.7905, 0.3932, 0.5363], ["O", 0.0993, 0.1182, 0.7204], ["O", 0.1193, 0.6456, 0.544], ["O", 0.1404, 0.5567, 0.6255], ["B", 0.9583, 0.5878, 0.7066], ["Al", 0.6515, 0.8792, 0.6405], ["O", 0.0874, 0.3295, 0.6431], ["O", 0.8385, 0.6129, 0.508], ["O", 0.8493, 0.5938, 0.8864], ["Al", 0.5022, 0.3231, 0.7458], ["O", 0.4666, 0.0367, 0.7471], ["O", 0.1657, 0.0708, 0.5596], ["B", 0.022, 0.3177, 0.6116], ["B", 0.0376, 0.7114, 0.7916], ["O", 0.9875, 0.2108, 0.5953], ["B", 0.6076, 0.6402, 0.639], ["B", 0.1985, 0.7297, 0.9528], ["Al", 0.1728, 0.541, 0.5779], ["B", 0.9294, 0.534, 0.7733], ["O", 0.189, 0.2581, 0.9078], ["O", 0.3802, 0.7622, 0.8639], ["O", 0.209, 0.5036, 0.6976], ["B", 0.5632, 0.3697, 0.5034], ["O", 0.0125, 0.6825, 0.6954], ["O", 0.7822, 0.7979, 0.5267], ["O", 0.1534, 0.2468, 0.7711], ["O", 0.2637, 0.4903, 0.9068], ["O", 0.6692, 0.592, 0.4612], ["B", 0.8862, 0.8329, 0.5058], ["O", 0.0798, 0.1178, 0.4675], ["O", 0.0526, 0.4365, 0.9397], ["B", 0.9369, 0.1165, 0.8423], ["O", 0.1084, 0.4573, 0.4897], ["O", 0.7421, 0.9142, 0.5949], ["Al", 0.4935, 0.0925, 0.6002], ["O", 0.134, 0.8852, 0.6879], ["O", 0.8061, 0.6941, 0.9488], ["O", 0.614, 0.9476, 0.8649], ["O", 0.8933, 0.9217, 0.6403], ["O", 0.2574, 0.4775, 0.8154], ["O", 0.3131, 0.6002, 0.5023], ["O", 0.9724, 0.4869, 0.6898], ["B", 0.2375, 0.1929, 0.7899], ["O", 0.1833, 0.4085, 0.5519], ["O", 0.4633, 0.4043, 0.4897], ["O", 0.7519, 0.819, 0.8176], ["O", 0.9676, 0.2272, 0.5158], ["Al", 0.0485, 0.0142, 0.6894], ["O", 0.2938, 0.0384, 0.9521], ["O", 0.92, 0.0035, 0.577], ["B", 0.9499, 0.4148, 0.9543], ["B", 0.3525, 0.4678, 0.7935], ["O", 0.3621, 0.8833, 0.4654], ["O", 0.1626, 0.2667, 0.4999], ["O", 0.2644, 0.7314, 0.9193], ["B", 0.3576, 0.4852, 0.8814], ["O", 0.139, 0.8165, 0.9663], ["O", 0.3873, 0.8524, 0.755], ["O", 0.2577, 0.229, 0.8294], ["O", 0.6314, 0.1152, 0.4568], ["O", 0.3285, 0.5731, 0.5732], ["O", 0.0902, 0.5912, 0.8684], ["O", 0.5033, 0.6674, 0.7291], ["O", 0.8909, 0.5917, 0.7424], ["O", 0.0948, 0.7681, 0.7654], ["O", 0.2657, 0.6982, 0.7052], ["Al", 0.1659, 0.5945, 0.4982], ["Al", 0.4163, 0.5365, 0.615], ["B", 0.8555, 0.9466, 0.6032], ["O", 0.8859, 0.0176, 0.8388], ["O", 0.5653, 0.7987, 0.5642], ["B", 0.6664, 0.2276, 0.7957], ["B", 0.2768, 0.5873, 0.6857], ["O", 0.4771, 0.1572, 0.8405], ["O", 0.0469, 0.1336, 0.8497], ["O", 0.4197, 0.369, 0.7947], ["O", 0.3381, 0.3659, 0.9733], ["Al", 0.2961, 0.3408, 0.9237], ["O", 0.4694, 0.8337, 0.6746], ["Al", 0.568, 0.0533, 0.8273], ["O", 0.964, 0.223, 0.7608], ["O", 0.5077, 0.682, 0.9376], ["O", 0.5917, 0.3295, 0.5412], ["B", 0.152, 0.3791, 0.5159]]}, "structure_after_r2scan": {"lattice_angstrom": [[11.81, 0.0, 0.0], [0.0, 11.81, 0.0], [0.0, 0.0, 33.672]], "sites_fractional": [["In", 0.9778, 0.9831, 0.4378], ["In", 0.2145, 0.2124, 0.4336], ["In", 0.0033, 0.4963, 0.4321], ["In", 0.2498, 0.7486, 0.4427], ["In", 0.498, 0.9818, 0.4454], ["In", 0.7424, 0.2701, 0.4371], ["In", 0.5141, 0.5112, 0.4439], ["In", 0.7515, 0.7307, 0.4355], ["P", 0.1262, 0.3655, 0.3912], ["P", 0.3762, 0.115, 0.3995], ["P", 0.1246, 0.8766, 0.3971], ["P", 0.3777, 0.6246, 0.399], ["P", 0.6126, 0.3792, 0.3911], ["P", 0.8638, 0.1253, 0.3973], ["P", 0.6213, 0.8666, 0.3976], ["P", 0.8804, 0.6251, 0.3894], ["In", 0.9926, 0.243, 0.3505], ["In", 0.2482, 0.9986, 0.3518], ["In", 0.005, 0.7549, 0.3504], ["In", 0.2551, 0.5017, 0.352], ["In", 0.4949, 0.2463, 0.3513], ["In", 0.744, 0.9967, 0.3524], ["In", 0.4973, 0.7454, 0.3517], ["In", 0.7468, 0.4979, 0.3503], ["P", 0.125, 0.125, 0.3069], ["P", 0.375, 0.375, 0.3069], ["P", 0.125, 0.625, 0.3069], ["P", 0.375, 0.875, 0.3069], ["P", 0.625, 0.125, 0.3069], ["P", 0.875, 0.375, 0.3069], ["P", 0.625, 0.625, 0.3069], ["P", 0.875, 0.875, 0.3069], ["In", 0.0, 0.0, 0.263], ["In", 0.25, 0.25, 0.263], ["In", 0.0, 0.5, 0.263], ["In", 0.25, 0.75, 0.263], ["In", 0.5, 0.0, 0.263], ["In", 0.75, 0.25, 0.263], ["In", 0.5, 0.5, 0.263], ["In", 0.75, 0.75, 0.263], ["P", 0.125, 0.375, 0.2192], ["P", 0.375, 0.125, 0.2192], ["P", 0.125, 0.875, 0.2192], ["P", 0.375, 0.625, 0.2192], ["P", 0.625, 0.375, 0.2192], ["P", 0.875, 0.125, 0.2192], ["P", 0.625, 0.875, 0.2192], ["P", 0.875, 0.625, 0.2192], ["In", 0.0, 0.25, 0.1754], ["In", 0.25, 0.0, 0.1754], ["In", 0.0, 0.75, 0.1754], ["In", 0.25, 0.5, 0.1754], ["In", 0.5, 0.25, 0.1754], ["In", 0.75, 0.0, 0.1754], ["In", 0.5, 0.75, 0.1754], ["In", 0.75, 0.5, 0.1754], ["P", 0.125, 0.125, 0.1315], ["P", 0.375, 0.375, 0.1315], ["P", 0.125, 0.625, 0.1315], ["P", 0.375, 0.875, 0.1315], ["P", 0.625, 0.125, 0.1315], ["P", 0.875, 0.375, 0.1315], ["P", 0.625, 0.625, 0.1315], ["P", 0.875, 0.875, 0.1315], ["In", 0.9954, 0.0031, 0.0892], ["In", 0.2525, 0.249, 0.0896], ["In", 0.9976, 0.5074, 0.0872], ["In", 0.2492, 0.7491, 0.0875], ["In", 0.5042, 0.9969, 0.0861], ["In", 0.7464, 0.2499, 0.0876], ["In", 0.5013, 0.5009, 0.0865], ["In", 0.7532, 0.75, 0.0848], ["P", 0.1384, 0.3849, 0.0451], ["P", 0.3723, 0.1256, 0.0462], ["P", 0.109, 0.8701, 0.0478], ["P", 0.382, 0.6332, 0.0423], ["P", 0.6234, 0.3707, 0.042], ["P", 0.8653, 0.1167, 0.042], ["P", 0.6278, 0.8732, 0.0393], ["P", 0.8872, 0.6341, 0.0388], ["In", 0.993, 0.2629, 0.0154], ["In", 0.2482, 0.9801, 0.0091], ["In", 0.994, 0.777, 0.9883], ["In", 0.2723, 0.4994, 0.999], ["In", 0.48, 0.2579, 0.0006], ["In", 0.7375, 0.0018, 0.9912], ["In", 0.5054, 0.7497, 0.9924], ["In", 0.7522, 0.5037, 0.0028], ["O", 0.6143, 0.1279, 0.9737], ["O", 0.4051, 0.5824, 0.7697], ["O", 0.6048, 0.5587, 0.6588], ["O", 0.3109, 0.9361, 0.6367], ["O", 0.9892, 0.7685, 0.8228], ["B", 0.3691, 0.6029, 0.5292], ["O", 0.4863, 0.2211, 0.6334], ["O", 0.8031, 0.3622, 0.8811], ["O", 0.0799, 0.039, 0.6353], ["O", 0.7328, 0.1306, 0.5166], ["B", 0.4749, 0.3313, 0.6399], ["O", 0.5332, 0.3718, 0.6756], ["O", 0.6887, 0.1315, 0.7974], ["Al", 0.1057, 0.7878, 0.5464], ["Al", 0.031, 0.081, 0.5886], ["B", 0.7178, 0.3518, 0.5521], ["B", 0.3622, 0.8047, 0.8984], ["O", 0.6536, 0.7386, 0.6321], ["B", 0.2902, 0.9081, 0.5005], ["B", 0.5921, 0.6039, 0.941], ["O", 0.3894, 0.8866, 0.9822], ["O", 0.0167, 0.4131, 0.5818], ["Al", 0.6206, 0.8354, 0.8207], ["Al", 0.1353, 0.5459, 0.9155], ["O", 0.8493, 0.5164, 0.9433], ["B", 0.4207, 0.9234, 0.6398], ["B", 0.0649, 0.1967, 0.4942], ["O", 0.476, 0.2231, 0.9377], ["B", 0.7604, 0.6731, 0.5276], ["Al", 0.9718, 0.7002, 0.8722], ["B", 0.5658, 0.1487, 0.9371], ["O", 0.8938, 0.9818, 0.6991], ["B", 0.5583, 0.4831, 0.6826], ["O", 0.3095, 0.0062, 0.5197], ["O", 0.7573, 0.2524, 0.5705], ["O", 0.8969, 0.3632, 0.9792], ["Al", 0.7607, 0.495, 0.8942], ["O", 0.2071, 0.8288, 0.5074], ["Al", 0.9231, 0.3137, 0.5548], ["O", 0.4181, 0.4075, 0.6182], ["O", 0.2881, 0.1271, 0.7661], ["O", 0.4036, 0.2504, 0.729], ["B", 0.4882, 0.596, 0.7418], ["O", 0.5896, 0.1306, 0.5653], ["B", 0.5551, 0.6727, 0.5566], ["O", 0.88, 0.9065, 0.9687], ["Al", 0.1551, 0.2565, 0.8609], ["Al", 0.1283, 0.7671, 0.7117], ["O", 0.6335, 0.2923, 0.7578], ["O", 0.7136, 0.3185, 0.8209], ["O", 0.1324, 0.8382, 0.5922], ["O", 0.8612, 0.8655, 0.4662], ["Al", 0.6559, 0.8836, 0.545], ["Al", 0.4094, 0.2916, 0.8301], ["O", 0.611, 0.5854, 0.9818], ["O", 0.6182, 0.9664, 0.5021], ["O", 0.5627, 0.7048, 0.8332], ["B", 0.4631, 0.9575, 0.7592], ["B", 0.8687, 0.6364, 0.9266], ["B", 0.0425, 0.1842, 0.7452], ["B", 0.2612, 0.0667, 0.5528], ["O", 0.0481, 0.5981, 0.7916], ["B", 0.6895, 0.1638, 0.5533], ["O", 0.9838, 0.6759, 0.9302], ["B", 0.798, 0.3025, 0.8468], ["O", 0.6001, 0.1033, 0.9023], ["O", 0.6728, 0.6279, 0.547], ["Al", 0.1671, 0.9143, 0.6336], ["O", 0.504, 0.9816, 0.6182], ["O", 0.8591, 0.4117, 0.4532], ["O", 0.1052, 0.6432, 0.4522], ["O", 0.4079, 0.3748, 0.8758], ["Al", 0.988, 0.3084, 0.798], ["Al", 0.8804, 0.8848, 0.8326], ["O", 0.3913, 0.9103, 0.9113], ["O", 0.5349, 0.9345, 0.7918], ["B", 0.4661, 0.6806, 0.8526], ["O", 0.8989, 0.8347, 0.8829], ["O", 0.6639, 0.3772, 0.4818], ["O", 0.9791, 0.8272, 0.5226], ["B", 0.6395, 0.9963, 0.8946], ["O", 0.3801, 0.6114, 0.661], ["B", 0.6592, 0.0719, 0.4923], ["O", 0.48, 0.6279, 0.5261], ["O", 0.436, 0.5691, 0.861], ["Al", 0.7711, 0.4895, 0.4865], ["O", 0.6986, 0.9385, 0.9233], ["Al", 0.1343, 0.4611, 0.6624], ["O", 0.7056, 0.945, 0.6734], ["Al", 0.1289, 0.5127, 0.8274], ["O", 0.3377, 0.1168, 0.5762], ["O", 0.8934, 0.2351, 0.8361], ["B", 0.8194, 0.9499, 0.6711], ["B", 0.3877, 0.1491, 0.7458], ["O", 0.5219, 0.6199, 0.5976], ["Al", 0.8166, 0.8471, 0.9257], ["O", 0.5347, 0.4954, 0.7248], ["O", 0.6325, 0.529, 0.9135], ["O", 0.9308, 0.4382, 0.7847], ["O", 0.0808, 0.374, 0.8381], ["B", 0.3585, 0.9484, 0.9481], ["O", 0.185, 0.6159, 0.9605], ["Al", 0.4135, 0.7829, 0.7066], ["O", 0.8081, 0.4102, 0.5372], ["O", 0.0822, 0.1179, 0.7173], ["O", 0.1074, 0.6333, 0.5428], ["O", 0.1971, 0.5377, 0.6229], ["B", 0.985, 0.5829, 0.7015], ["Al", 0.6233, 0.8837, 0.6369], ["O", 0.1119, 0.3282, 0.6397], ["O", 0.8363, 0.6168, 0.5047], ["O", 0.8521, 0.6085, 0.8818], ["Al", 0.5105, 0.3439, 0.7396], ["O", 0.4712, 0.0687, 0.7473], ["O", 0.1459, 0.0725, 0.5552], ["B", 0.0466, 0.324, 0.6082], ["B", 0.0445, 0.7227, 0.7901], ["O", 0.9885, 0.2264, 0.5938], ["B", 0.5952, 0.6438, 0.63], ["B", 0.2142, 0.7299, 0.9495], ["Al", 0.1637, 0.5204, 0.5738], ["B", 0.9578, 0.5365, 0.769], ["O", 0.2244, 0.2575, 0.9051], ["O", 0.3965, 0.7707, 0.8621], ["O", 0.2332, 0.5136, 0.6983], ["B", 0.5709, 0.3832, 0.5074], ["O", 0.0367, 0.6774, 0.6884], ["O", 0.7751, 0.7955, 0.5251], ["O", 0.1251, 0.2453, 0.7725], ["O", 0.2703, 0.4989, 0.899], ["O", 0.6703, 0.5871, 0.458], ["B", 0.8813, 0.83, 0.5049], ["O", 0.0759, 0.1154, 0.4645], ["O", 0.0434, 0.4444, 0.9369], ["B", 0.953, 0.1274, 0.8422], ["O", 0.101, 0.4473, 0.4865], ["O", 0.718, 0.9343, 0.5892], ["Al", 0.4714, 0.1201, 0.5972], ["O", 0.1233, 0.8917, 0.6844], ["O", 0.7877, 0.7095, 0.9419], ["O", 0.6171, 0.9588, 0.8571], ["O", 0.8721, 0.9256, 0.6339], ["O", 0.266, 0.4978, 0.8104], ["O", 0.3014, 0.6035, 0.4953], ["O", 0.0022, 0.4813, 0.6849], ["B", 0.2275, 0.2055, 0.7856], ["O", 0.2071, 0.4044, 0.5429], ["O", 0.4695, 0.4082, 0.4923], ["O", 0.7612, 0.8343, 0.8114], ["O", 0.9747, 0.234, 0.5137], ["Al", 0.0318, 0.0143, 0.6857], ["O", 0.2911, 0.0388, 0.9537], ["O", 0.9014, 0.017, 0.5728], ["B", 0.9394, 0.4371, 0.9516], ["B", 0.3643, 0.4911, 0.7902], ["O", 0.3585, 0.8832, 0.4671], ["O", 0.1699, 0.2599, 0.4944], ["O", 0.2924, 0.7346, 0.9202], ["B", 0.3677, 0.4907, 0.8779], ["O", 0.1555, 0.8164, 0.9642], ["O", 0.3934, 0.8841, 0.7426], ["O", 0.2639, 0.2474, 0.8223], ["O", 0.6251, 0.1185, 0.4575], ["O", 0.3185, 0.5809, 0.5655], ["O", 0.091, 0.6021, 0.8687], ["O", 0.5161, 0.6936, 0.7263], ["O", 0.9196, 0.5911, 0.7371], ["O", 0.0928, 0.7811, 0.7619], ["O", 0.2729, 0.7151, 0.7045], ["Al", 0.1528, 0.5857, 0.4964], ["Al", 0.3808, 0.5484, 0.6133], ["B", 0.8333, 0.9594, 0.5979], ["O", 0.9024, 0.0284, 0.8373], ["O", 0.5521, 0.7919, 0.5574], ["B", 0.6799, 0.2436, 0.7899], ["B", 0.291, 0.6052, 0.6868], ["O", 0.4798, 0.169, 0.8309], ["O", 0.0634, 0.1449, 0.8502], ["O", 0.4302, 0.3918, 0.79], ["O", 0.3575, 0.3719, 0.9701], ["Al", 0.3516, 0.3059, 0.9217], ["O", 0.4765, 0.848, 0.6644], ["Al", 0.5737, 0.0666, 0.8179], ["O", 0.9421, 0.2159, 0.7591], ["O", 0.5238, 0.6948, 0.9342], ["O", 0.6045, 0.3697, 0.5468], ["B", 0.1607, 0.3719, 0.5097]]}, "definitions": "The barrier for holes is the channel's valence edge less the insulator's, and that for electrons is the insulator's conduction edge less the channel's. By our own rule, the glass's valence edge passes over one filled level for every 20 anions, which in oxides usually puts it 0.2 to 0.7 eV under the highest, and with nitrogen can put it further. Its conduction edge passes over up to as many empty levels that are spread over fewer than ten atoms.", "run_times": ["r²SCAN and HSE06 on the channel's crystal in our DFT code (8 atoms): 28 s on 16 vCPUs (AMD EPYC).", "melt, quench and vibrations of the glass with PET-MAD, 6 runs (125 atoms): 2,730 to 4,845 s each on 4 vCPUs (AMD EPYC).", "r²SCAN relaxation of the glass in our DFT code, 6 runs (125 atoms): 120 to 436 s each on 16 vCPUs (AMD EPYC, Intel Xeon).", "levels of the glass in our DFT code, once with HSE06 and twice with dielectric-dependent PBE0, 6 runs (125 atoms): 251 to 324 s each on 16 vCPUs (AMD EPYC, Intel Xeon).", "melt and quench of the insulator on the channel with PET-MAD, 10 runs (275 atoms): 1,328 to 2,486 s each on 16 vCPUs (AMD EPYC).", "r²SCAN relaxation of the stack in our DFT code, 10 runs (275 atoms): 223 to 358 s each on 16 vCPUs (AMD EPYC, Intel Xeon)."]}